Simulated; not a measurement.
{"formula": "TlAgV2O6", "space_group": "C2/c", "property": "lattice thermal conductivity", "of": {"temperature_K": 300}, "method": {"name": "the phonons' Boltzmann equation with three-phonon, four-phonon and isotope scattering, and wave-like tunnelling between branches, on forces from r²SCAN", "program": "The DFT code, phono3py 4.13 and FourPhonon 1.3, with our own scripts for the force constants", "known_error": "In our tests near 300 K, some in PBEsol, crystals that were too anharmonic for this method or had imaginary modes came out at 0.3 to 4 times the measured value."}, "notes": ["Wavevectors q are in the reciprocal axes of the conventional cell.", "The vibrations are calculated without spin–orbit coupling, which can shift them with such heavy atoms.", "The remaining notes are on the crystal's structure and ground state.", "r²SCAN puts Cu's and Ag's filled d levels too high, so such a compound's gap is typically 0.8 to 1.5 eV too narrow, and can close."], "caution": "Some of these results are doubtful; see the notes after them.", "structure": {"cell": {"a": 10.743, "b": 10.184, "c": 5.839, "beta": 103.48}, "sites": [["Tl", "4e", 0, 0.2142, 0.25], ["Ag", "4e", 0, 0.6063, 0.25], ["V", "8f", 0.2139, 0.0822, 0.7834], ["O", "8f", 0.127, 0.4234, 0.1501], ["O", "8f", 0.1553, 0.0115, 0.0198], ["O", "8f", 0.1628, 0.2339, 0.7308]], "relaxed_in": "r²SCAN", "starting_structure": "a measured one from the Crystallography Open Database"}, "values": {"conductivity_W_per_m_K": null}, "ground_state": {"method": "r²SCAN", "program": "dft", "energy_above_hull_meV_per_atom": 0, "magnetic_order": "none"}, "notes_on_the_results": {"notes": ["The conductivity isn't settled, since at 300 K the calculated widths of its phonons are on average 9.1% of their frequencies, and we trust this perturbation theory only up to 8%. The fitted force constants give no imaginary phonon.", "The solution itself came to 0.89 W/(m K), as a mean over directions. That and the figures below may be far off, and count as no values. In our tests, crystals that were too anharmonic mostly came out at 0.4 to 0.9 times their measured conductivities, but CuI at 4 times. The force constants were fitted to the forces in 70 randomly displaced supercells, with Born charges found by perturbation theory with r²SCAN.", "By direction, the solution came to 0.74 W/(m K) along a, 0.66 along b and 1.28 along c, and its principal values are 0.66, 0.72 and 1.28. The lowest lies along b.", "The heat capacity is 2.08 MJ/(m³ K). In displacements as large as classical thermal motion's, the cubic forces are 17% of the harmonic ones. The strongest bonds set that figure, which says little of a loosely held atom. Over all the modes, most of which carry little heat, the phonons' widths are on average 9.1% of their frequencies. Four-phonon collisions make 32% of the scattering of those that carry the heat.", "Half of the heat is carried by phonons below 127 cm⁻¹, and nine tenths below 747, in a spectrum that reaches 963 and whose widest gap runs from 366 to 484. Half is carried by free paths of over 1.5 nm, in modes that hold 5.5% of the heat capacity. Half is carried by phonons that are faster than 1.6 km/s, and half by those that live longer than 0.62 ps. These medians follow whichever modes still carry the heat, so more scattering can raise them.", "By frequency, in steps of 100 cm⁻¹ from zero, the shares of the heat are 48, 13, 9, 4, 0, 4, 4 and 15%, with 4% above 800. By branch, counted from the lowest at each wavevector, the first 6 carry 12, 10, 6, 3, 5 and 1%, and the other 54 together 63%.", "These are the 8 modes with the largest shares of the heat on this mesh of 350 wavevectors, each with its number of equivalent wavevectors, its frequency, speed and lifetime, and their joint share: branch 2 at q = (1/5, 1/5, 0), ×4, 14 cm⁻¹, 1.8 km/s, 12 ps, 1.6%; branch 5 at q = (0, 0, 1/7), ×2, 32 cm⁻¹, 2.7 km/s, 5.3 ps, 1.2%; branch 1 at q = (0, 0, 1/7), ×2, 9 cm⁻¹, 1.3 km/s, 22 ps, 1.2%; branch 5 at q = (0, 1/5, 1/7), ×4, 34 cm⁻¹, 2.4 km/s, 3.6 ps, 1.0%; branch 1 at q = (1/5, 1/5, 0), ×4, 9 cm⁻¹, 1.2 km/s, 18 ps, 1.0%; branch 3 at q = (1/5, 0, 0), ×2, 19 cm⁻¹, 2.8 km/s, 5.5 ps, 0.9%; branch 50 at q = (1/5, 0, −1/7), ×2, 782 cm⁻¹, 16 km/s, 0.64 ps, 0.9%; branch 3 at q = (0, 1/5, 0), ×2, 18 cm⁻¹, 2.7 km/s, 4.8 ps, 0.8%. The modes nearest Γ also stand for the longer waves that the mesh misses, so their shares, and those of the lowest frequencies, depend on the mesh. The four-phonon rates are sampled at random, so the lifetime and share of a mode that is scattered mostly that way can be far off.", "It would be 33% higher without four-phonon scattering, the same with one isotope of each element, and the same by relaxation times, which treat every collision as resisting the flow. Tunnelling between modes gives 39% of it, or 0.35 W/(m K), which is left out of the shares of the heat above. Our own correction for the longest sound waves, which phono3py's mesh samples poorly, gives 4% of the conductivity. In grains of 100 nm, whose walls scatter every phonon, it is 0.86 W/(m K), or 97% as much. That includes 0.35 W/(m K) of tunnelling, which was calculated again with the walls' scattering added to the modes' widths. Of the heat in those grains, tunnelling aside, half is carried below 142 cm⁻¹ and nine tenths below 748, and the lowest three branches carry 26%. With tunnelling, the conductivity within such a grain is 0.72 W/(m K) along a, 0.64 along b and 1.25 along c. Tunnelling isn't calculated again for the mean values without four-phonon scattering and with one isotope of each element, but is held at 0.35 W/(m K).", "By the fitted force constants, the lowest optical mode at Γ is 24 cm⁻¹, with 73% of its kinetic energy on Tl and 12% on V; and the lowest mode of the waves that double the cell, at q = (1/2, 1/2, 0), is 24 cm⁻¹, with 58% of its kinetic energy on Tl, 15% on Ag, 14% on V and 12% on O. Under 40 cm⁻¹ the fit can be off by tens of cm⁻¹, and can hide a weak instability. A mode can be low because its atoms are heavy, so these shares needn't show which atom is held most loosely.", "At 300 K its phonons are strongly damped. Heat then also shifts their frequencies, which is left out, and can change the value by a third or more.", "A separate calculation of its harmonic spectrum, by frozen waves, found no imaginary mode at its own wavevectors."]}, "run_times": {"this_property": ["Drawing of randomly displaced supercells: 2 s on 4 vCPUs (AMD EPYC).", "r²SCAN single point, 64 runs: from 8 s (80 atoms, 4 k-points) to 37 s (100 atoms, 6 k-points) on 16 vCPUs (AMD EPYC), summing to 17 min.", "r²SCAN single point, 10 runs: from 22 s (80 atoms, 2 k-points) to 33 s (60 atoms, 4 k-points) on 4 vCPUs (AMD EPYC), summing to 5.1 min.", "r²SCAN DFPT permittivity and Born charges with their ground state (20 atoms, 48 k-points, further k-points of its own for the field's response): 19 s on 16 vCPUs (AMD EPYC).", "phono3py and FourPhonon, phonon Boltzmann transport with three-phonon scattering and randomly sampled four-phonon processes, after a fit of force constants to given forces (20 atoms, 350 three-phonon q-points): 5.2 min on 16 vCPUs (AMD EPYC).", "Together these used 6.3 vCPU-hours."]}}